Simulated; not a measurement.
{"formula": "Rb2TlZn2F7", "space_group": "I4/mmm", "property": "relaxed structure and formation energy", "method": {"name": "r²SCAN", "program": "our DFT code", "known_error": "On oxides and halides in our tests, it missed measured formation enthalpies by 0.07 eV per atom and volumes by 1% on average. Its competing phases and elements may have used any of our builds. Put on one zero, their energies agreed within 0.13 meV per atom in nine of ten, but about one magnetic run in fifty ended in another state."}, "notes": ["A learned potential took the relaxation's first steps, and DFT finished it. No distortion of lower symmetry was looked for, except any that an order of spins or orbitals brings, so the crystal may be unstable against one.", "The values with spin–orbit coupling rest on a further run, with no atom moved. All the others leave it out. In our tests on six compounds, our DFT code and VASP differed by 0.01 eV per atom on average in the coupling's effect on the formation energy.", "The hull is built from a list of measured and predicted phases of these elements, in the same method. Most of those were relaxed by a learned potential and then loosely by DFT, which in a few left the potential's cell as it was.", "Without spin–orbit coupling, which lowers free atoms of Tl, Pb, Bi and Po, the cohesive energy is too high.", "A label such as F1 counts that element's sites, in the structure's order.", "The formation energy is relative to bcc Rb, hcp Tl, hcp Zn and F₂ molecules.", "Our list of phases has no other structure of this formula, so none was compared.", "Without spin–orbit coupling, the gap in r²SCAN of a halide of Tl or Pb is typically about 10% too narrow."], "values": {"formation_energy_eV_per_atom": -2.645, "energy_above_hull_meV_per_atom": 17, "cohesive_energy_eV_per_atom": 3.7, "band_gap_eV": 4.69, "gap_is_direct": false, "least_direct_gap_eV": 5.12, "density_g_per_cm3": 5.68, "volume_Å3_per_atom": 15.56, "magnetic_order": "none", "formation_energy_with_spin_orbit_eV_per_atom": -2.628, "band_gap_with_spin_orbit_eV": 4.61, "least_direct_gap_with_spin_orbit_eV": 4.86, "dimensions_of_bonding": 3, "is_polar": false, "nearest_neighbours_Å": {"Zn–F": 2.01, "Rb–F": 2.83, "Tl–F": 2.92}, "neighbours": {"Rb": "9 F (1 at 2.83, 4 at 2.87 and 4 at 2.92 Å)", "Tl": "12 F at 2.92 Å [TlF₁₂ cuboctahedron]", "Zn": "6 F (1 at 2.01 and 5 at 2.06 Å) [ZnF₆ octahedron]", "F1": "2 Zn at 2.06 Å (180° apart) and 4 Tl at 2.92 Å", "F2": "1 Zn at 2.01 Å and 5 Rb (1 at 2.83 and 4 at 2.92 Å)", "F3": "2 Zn at 2.06 Å (180° apart), 2 Rb at 2.87 Å and 2 Tl at 2.92 Å"}, "shortest_distances_of_other_pairs_Å": {"Rb–Zn": 3.54, "Tl–Zn": 3.57}, "lowest_mixture_of_other_formulas": [{"formula": "RbZnF3", "space_group": "Pm-3m", "share_of_atoms": 0.833, "formation_energy_eV_per_atom": -2.817, "structure_is_by_analogy": true}, {"formula": "TlF", "space_group": "Pbcm", "share_of_atoms": 0.167, "formation_energy_eV_per_atom": -1.882, "structure_is_from": "the Materials Project"}], "energy_above_that_mixture_meV_per_atom": 17}, "structure": {"cell": {"a": 4.128, "c": 21.912}, "sites": [["Rb", "4e", 0, 0, 0.1852], ["Tl", "2a", 0, 0, 0], ["Zn", "4e", 0, 0, 0.4061], ["F", "2b", 0, 0, 0.5], ["F", "4e", 0, 0, 0.3144], ["F", "8g", 0, 0.5, 0.0943]], "relaxed_in": "r²SCAN", "before_relaxation": {"source": "a calculated one from the Alexandria database", "space_group": "I4/mmm", "cell": {"a": 4.214, "c": 22.261}, "sites": [["Rb", "4e", 0, 0, 0.1849], ["Tl", "2a", 0, 0, 0], ["Zn", "4e", 0, 0, 0.4057], ["F", "2b", 0, 0, 0.5], ["F", "4e", 0, 0, 0.3139], ["F", "8g", 0, 0.5, 0.0944]]}}, "notes_on_the_results": {"notes": ["Through its 12 F, Tl shares faces with 4 Tl and 8 Zn, and corners with 4 Tl. Through its 6 F, Zn shares faces with 4 Tl, and corners with 5 Zn (Zn–F–Zn 180°). That count leaves out Rb.", "No moments survive from a start with parallel spins.", "The band gap is indirect, from the zone-boundary point k = (0.5, 0, 0.5) to the zone-boundary point k = (0, 0, 1). The least direct gap lies at the zone-boundary point k = (0.5, 0, 0.5). Here k is in the reciprocal axes of the conventional cell."]}, "run_times": {"relaxation_and_ground_state": ["The learned potential PET-MAD, first guess at the structure, which DFT may not use (12 atoms): 16 s on 4 vCPUs (AMD EPYC).", "Our DFT code, r²SCAN single point, 3 runs (12 atoms): from 4 s (49 k-points) to 12 s (243 k-points) on 4 vCPUs (Intel Xeon), summing to 24 s.", "Our DFT code, r²SCAN relaxation (12 atoms, 64 k-points, 4 steps): 8 s on 4 vCPUs (Intel Xeon).", "Our DFT code, r²SCAN single point with band energies, 2 runs (12 atoms, 64 k-points): 5 s (bands at 19 k-points) and 8 s (bands at 53 k-points) on 4 vCPUs (Intel Xeon).", "Our DFT code, r²SCAN+SOC single point with band energies (12 atoms, 49 k-points, bands at 8 k-points): 10 s on 4 vCPUs (Intel Xeon).", "Together these used 4.7 vCPU-minutes."]}}